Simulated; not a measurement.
{"material": "amorphous SiO₂/largely crystalline HfO₂ with an oxide layer of 50% Dy and 50% Gd, at 3.6×10¹⁴ cations/cm²", "family": "thinner and thicker dipole layers between amorphous silica and largely crystalline hafnia", "design": {"dopant": "Dy", "codopant": "Gd", "share": 50, "cations": 4}, "added_cations_1e14_per_cm2": {"Dy": 1.81, "Gd": 1.81}, "method": "Learned potentials made this structure. NEP89 quenched the two films, and PET-MAD relaxed them, and then, with every mass set to 25 u, melted the middle of the stack at 5000 K, held it at 3200 K for 4.5 ps, cooled it to 1400 K in 9 ps and then to 100 K, and relaxed it. r²SCAN in VASP at 420 eV (PAW, Γ point, dipole correction) then relaxed it for up to 12 steps, towards 0.12 eV/Å. Atoms tagged 0 stayed where the potentials put them, and those tagged 2 moved as one body. A threshold shift is the vacuum step of a blank, which is the same stack with a layer of HfO₂, less this stack's. The learned potential is poor for open 4f shells, so it melted Y in place of Dy, and only the DFT relaxation tells the two apart. There Dy is trivalent, with its 4f electrons held in the core, so their levels are left out of the gap. The learned potential is poor for open 4f shells, so it melted Y in place of Gd, and only the DFT relaxation tells the two apart. There Gd is trivalent, with its 4f electrons held in the core, so their levels are left out of the gap. Our DFT code has no PAW file of Eu, Gd or Yb with 4f in the core, so VASP calculated these cells. The undoped ones are our DFT code's. The blank's layer has as many cations as this one. What HSE06 adds to the blank is taken from a blank with eight. No cell was tested for whether bonds still join the silica to the hafnia.", "check_against_measurements": "At this dose the method failed its check. With La, Al and Y, mean shifts from the blank were 0.165 V off, where predicting no shift gives 0.166, though the three came out in the measured order. From the stack with no layer, which wasn't the check's zero, they were 0.05 V off. The measured values were interpolated or scaled from other doses, and the other elements and quantities are unchecked at this one. Measured with Dy alone, in other stacks: about −0.25 V from a 1 nm cap, of which an unknown share reached the interface (Van Elshocht et al., Journal of Vacuum Science and Technology B 27, 209, 2009). Measured with Gd alone, in other stacks: about −0.35 V from a cap of unknown dose, though +0.11 V without the gate's silicon overlayer (Caraveo-Frescas et al., Applied Physics Letters, 2012).", "limits": "There is no silicon channel, gate metal or fixed charge, and the layer was put at the interface by hand. The potentials have no explicit long-range electrostatics. PET-MAD's energies favour large dipoles more than r²SCAN's do, so it probably exaggerates differences between layers. The slab's free faces can set its gap. The melt's height is fixed by an assumed volume for each oxide, which the added thickness mostly repeats.", "note": "This is one small glass. Its step scatters from glass to glass by 0.6 to 1.2 V, depending on the layer, so only the mean of many is a prediction. A state's shares are of its weight inside VASP's PAW spheres, and another division would give other shares.", "caution": "Some of these results are doubtful; see the notes after them.", "zero_of_the_shifts": "The blank only adds HfO₂ to HfO₂, which should shift nothing, yet its vacuum step lies 0.21 ± 0.05 V from that of the stack with no layer, for an unknown cause. So the zero of these shifts is unsure by about that much, and those from the blank were mostly more negative than the measured ones.", "threshold_shift_of_all_cells_V": {"mean": -0.305, "standard_error": 0.072, "cells": 127, "mean_from_the_stack_with_no_layer": -0.09}, "r2SCAN": {"vacuum_step_hafnia_less_silica_eV": -1.307, "slab_gap_eV": 4.473, "highest_filled_state_shares": {"Si": 0.01, "O": 0.94, "Hf": 0.01, "Dy": 0.0, "Gd": 0.03}, "lowest_empty_state_shares": {"Si": 0.0, "O": 0.14, "Hf": 0.84, "Dy": 0.02, "Gd": 0.0}, "threshold_shift_V": -0.049, "largest_force_left_eV_per_angstrom": 0.306, "dopants": {"Dy": {"effective_coordination_number": 4.29, "oxygen_bond_angstrom": 2.224, "share_of_its_oxygens_on_Si": 0.67, "share_of_its_oxygens_on_Hf": 0.44}, "Gd": {"effective_coordination_number": 4.73, "oxygen_bond_angstrom": 2.238, "share_of_its_oxygens_on_Si": 0.7, "share_of_its_oxygens_on_Hf": 0.5}}, "Si_O_Si_bridges": 42, "oxygens_on_one_Si": 12, "O_O_bonds": 0}, "structure_from_the_learned_potentials": {"cell_angstrom": [10.5, 10.5, 28.0], "elements": "Si Si O O O O Si Si O Si Si Si O O Si O O O O O Si Si Si O Si Si O O Si Si O Si O O O O O Si Si O O O O O O O O O O O Si O Si O O O Si O O O Si O O O O O O O O Si Si O O O O O O O O Hf Hf O Hf Hf O O Hf O O Hf Hf O O O Hf O O O O O O O Hf O O Hf Hf Hf Hf O O Hf Hf O O O Hf Hf O O O O O O Hf O O Hf Hf O O O O Hf O O Hf O O O Hf O Hf O O O Dy Dy O O O Gd Gd O", "tags": "0101000101110111110101010110000011101111000110111011010110100001100110101222221122222221122112121212111111122221122122211121221212122111112211111111111111", "positions_angstrom": [[0.085, 1.847, 6.326], [1.064, 8.174, 9.363], [5.733, 1.923, 8.989], [10.009, 0.84, 10.998], [9.48, 2.924, 5.695], [9.494, 8.159, 6.266], [8.336, 3.964, 6.322], [2.155, 8.97, 12.137], [6.788, 7.422, 6.037], [2.969, 3.474, 11.342], [6.899, 1.843, 10.114], [4.818, 0.562, 15.292], [6.843, 3.628, 5.748], [3.975, 6.521, 11.589], [4.766, 7.913, 11.304], [2.199, 4.784, 11.977], [6.209, 7.854, 12.021], [8.784, 10.099, 12.897], [8.656, 5.58, 6.218], [8.403, 6.866, 13.416], [0.212, 9.227, 6.618], [0.093, 2.316, 11.33], [4.4, 2.756, 8.594], [9.899, 2.813, 12.731], [8.275, 7.118, 6.698], [8.77, 7.529, 9.791], [1.484, 9.025, 10.667], [4.267, 8.167, 5.255], [3.259, 9.254, 6.005], [3.869, 7.798, 8.374], [1.657, 8.867, 5.894], [5.261, 3.991, 6.008], [0.266, 4.868, 14.369], [8.059, 6.511, 10.814], [1.725, 7.404, 12.739], [4.216, 2.88, 5.383], [3.778, 9.036, 11.953], [6.005, 3.712, 12.375], [7.3, 6.624, 12.265], [3.583, 3.39, 9.851], [1.594, 2.156, 5.777], [10.28, 0.24, 6.13], [2.362, 7.375, 8.801], [4.814, 8.05, 9.68], [1.609, 10.013, 13.167], [8.092, 7.309, 8.318], [8.237, 1.636, 9.24], [4.287, 3.405, 12.372], [6.365, 5.291, 12.47], [3.715, 9.208, 7.576], [10.374, 3.304, 14.243], [8.682, 9.074, 10.324], [5.203, 6.975, 5.934], [1.24, 2.411, 14.543], [8.313, 3.641, 7.903], [7.207, 0.653, 11.202], [8.705, 10.356, 11.335], [0.012, 2.103, 7.928], [10.361, 7.146, 9.705], [4.516, 6.73, 7.374], [3.172, 1.799, 6.054], [5.078, 5.465, 5.309], [3.427, 1.845, 7.665], [1.746, 2.379, 11.432], [10.056, 3.311, 10.132], [3.462, 0.288, 5.498], [4.916, 3.97, 7.621], [4.057, 2.037, 15.284], [6.611, 3.203, 10.945], [9.313, 2.744, 8.796], [2.836, 6.15, 12.659], [0.502, 9.185, 8.236], [8.191, 7.642, 17.114], [4.271, 4.18, 20.932], [1.794, 2.424, 22.69], [4.603, 5.929, 22.744], [9.853, 2.422, 22.744], [1.794, 5.927, 22.691], [3.707, 9.861, 15.379], [9.372, 5.818, 17.533], [3.16, 9.426, 21.217], [7.043, 9.428, 22.688], [5.748, 7.675, 22.318], [0.497, 4.172, 22.32], [4.271, 0.677, 20.933], [1.743, 7.677, 20.731], [0.496, 7.673, 22.318], [5.325, 7.632, 17.067], [0.319, 5.881, 18.983], [0.499, 0.672, 22.32], [8.411, 9.425, 21.217], [8.13, 2.355, 19.011], [5.296, 0.627, 16.931], [9.523, 0.674, 20.932], [4.118, 2.433, 17.456], [6.993, 7.673, 20.731], [2.84, 7.607, 17.112], [1.794, 9.425, 22.69], [10.245, 9.259, 15.293], [7.045, 5.928, 22.691], [0.18, 7.144, 16.735], [2.823, 9.364, 19.062], [6.695, 4.15, 18.624], [2.725, 0.719, 17.234], [8.048, 4.208, 17.166], [1.436, 7.564, 18.54], [1.462, 4.128, 18.613], [3.16, 5.929, 21.217], [5.746, 0.675, 22.319], [4.602, 9.426, 22.744], [7.041, 2.425, 22.689], [4.056, 9.28, 17.412], [9.381, 9.4, 17.078], [9.854, 5.923, 22.742], [1.743, 4.176, 20.734], [5.592, 9.44, 18.794], [8.41, 2.423, 21.218], [8.41, 5.924, 21.217], [4.6, 2.429, 22.745], [8.124, 9.45, 19.034], [2.885, 2.523, 19.072], [8.1, 5.943, 19.114], [9.521, 4.171, 20.933], [8.08, 0.584, 16.938], [3.16, 2.428, 21.217], [6.993, 0.675, 20.733], [0.339, 2.398, 18.877], [5.745, 4.177, 22.32], [9.374, 2.454, 17.327], [6.99, 4.177, 20.734], [2.778, 4.138, 16.927], [1.743, 0.678, 20.732], [9.521, 7.674, 20.93], [6.781, 7.706, 18.596], [6.039, 0.227, 14.395], [0.05, 4.151, 17.132], [6.815, 0.601, 18.576], [3.304, 5.834, 14.153], [4.272, 7.678, 20.93], [9.853, 9.423, 22.744], [1.368, 0.63, 18.66], [2.883, 5.856, 19.024], [4.198, 5.95, 17.471], [5.626, 2.338, 18.799], [5.61, 5.936, 18.899], [6.622, 2.9, 13.569], [10.304, 7.196, 14.328], [2.861, 3.826, 14.68], [9.247, 2.599, 15.202], [5.232, 4.191, 17.103], [0.325, 9.287, 18.524], [1.493, 0.245, 15.155], [7.839, 1.214, 13.988], [0.11, 0.774, 16.977]]}, "structure_after_r2SCAN": {"cell_angstrom": [10.5, 10.5, 28.0], "elements": "Si Si O O O O Si Si O Si Si Si O O Si O O O O O Si Si Si O Si Si O O Si Si O Si O O O O O Si Si O O O O O O O O O O O Si O Si O O O Si O O O Si O O O O O O O O Si Si O O O O O O O O Hf Hf O Hf Hf O O Hf O O Hf Hf O O O Hf O O O O O O O Hf O O Hf Hf Hf Hf O O Hf Hf O O O Hf Hf O O O O O O Hf O O Hf Hf O O O O Hf O O Hf O O O Hf O Hf O O O Dy Dy O O O Gd Gd O", "tags": "0101000101110111110101010110000011101111000110111011010110100001100110101222221122222221122112121212111111122221122122211121221212122111112211111111111111", "positions_angstrom": [[0.085, 1.847, 6.326], [1.029, 8.116, 9.332], [5.733, 1.923, 8.989], [10.015, 0.726, 10.935], [9.48, 2.924, 5.695], [9.494, 8.159, 6.266], [8.336, 3.964, 6.322], [2.091, 8.833, 12.134], [6.788, 7.422, 6.037], [2.891, 3.418, 11.291], [6.901, 1.791, 10.109], [4.443, 0.071, 15.159], [6.843, 3.628, 5.748], [3.952, 6.404, 11.683], [4.716, 7.8, 11.337], [2.107, 4.727, 11.896], [6.174, 7.722, 12.016], [8.765, 9.995, 12.884], [8.656, 5.58, 6.218], [8.33, 6.686, 13.416], [0.212, 9.227, 6.618], [0.045, 2.209, 11.316], [4.4, 2.756, 8.594], [9.764, 2.642, 12.679], [8.275, 7.118, 6.698], [8.752, 7.441, 9.793], [1.412, 8.892, 10.679], [4.267, 8.167, 5.255], [3.259, 9.254, 6.005], [3.869, 7.798, 8.374], [1.657, 8.867, 5.894], [5.261, 3.991, 6.008], [0.008, 4.558, 14.373], [8.04, 6.412, 10.809], [1.7, 7.281, 12.792], [4.216, 2.88, 5.383], [3.716, 8.914, 11.974], [5.904, 3.592, 12.401], [7.248, 6.482, 12.248], [3.532, 3.384, 9.817], [1.594, 2.156, 5.777], [10.28, 0.24, 6.13], [2.362, 7.375, 8.801], [4.776, 7.972, 9.716], [1.496, 9.937, 13.063], [8.092, 7.309, 8.318], [8.236, 1.622, 9.228], [4.186, 3.325, 12.338], [6.315, 5.156, 12.483], [3.715, 9.208, 7.576], [10.122, 2.997, 14.242], [8.668, 8.975, 10.338], [5.203, 6.975, 5.934], [0.984, 2.134, 14.567], [8.313, 3.641, 7.903], [7.223, 0.583, 11.187], [8.723, 10.266, 11.321], [0.012, 2.103, 7.928], [10.338, 7.059, 9.635], [4.516, 6.73, 7.374], [3.172, 1.799, 6.054], [5.078, 5.465, 5.309], [3.427, 1.845, 7.665], [1.697, 2.303, 11.446], [10.044, 3.261, 10.152], [3.462, 0.288, 5.498], [4.916, 3.97, 7.621], [3.664, 1.539, 15.17], [6.58, 3.097, 11.004], [9.313, 2.744, 8.796], [2.777, 6.004, 12.704], [0.502, 9.185, 8.236], [7.832, 7.18, 17.022], [3.832, 3.668, 20.78], [1.356, 1.913, 22.538], [4.165, 5.418, 22.592], [9.414, 1.911, 22.592], [1.356, 5.416, 22.539], [3.356, 9.353, 15.286], [8.985, 5.345, 17.428], [2.722, 8.915, 21.065], [6.604, 8.917, 22.536], [5.31, 7.164, 22.166], [0.058, 3.66, 22.168], [3.832, 0.166, 20.781], [1.304, 7.166, 20.579], [0.057, 7.162, 22.166], [4.941, 7.145, 16.948], [-0.089, 5.4, 18.872], [0.06, 0.161, 22.168], [7.973, 8.914, 21.065], [7.718, 1.852, 18.882], [4.931, 0.148, 16.788], [9.084, 0.162, 20.78], [3.722, 1.943, 17.335], [6.555, 7.162, 20.579], [2.462, 7.119, 17.004], [1.356, 8.913, 22.538], [10.026, 8.815, 15.262], [6.606, 5.417, 22.539], [-0.175, 6.674, 16.671], [2.412, 8.865, 18.93], [6.287, 3.663, 18.477], [2.357, 0.226, 17.144], [7.671, 3.725, 17.064], [1.036, 7.077, 18.413], [1.076, 3.653, 18.48], [2.721, 5.417, 21.065], [5.307, 0.164, 22.167], [4.164, 8.914, 22.592], [6.602, 1.913, 22.537], [3.667, 8.778, 17.29], [9.014, 8.945, 16.963], [9.415, 5.412, 22.59], [1.304, 3.664, 20.582], [5.198, 8.962, 18.644], [7.971, 1.911, 21.066], [7.972, 5.412, 21.065], [4.162, 1.918, 22.593], [7.715, 8.979, 18.892], [2.475, 2.029, 18.933], [7.681, 5.445, 18.972], [9.082, 3.66, 20.781], [7.696, 0.121, 16.785], [2.722, 1.917, 21.065], [6.554, 0.164, 20.581], [-0.058, 1.935, 18.767], [5.307, 3.666, 22.168], [8.999, 1.999, 17.242], [6.552, 3.666, 20.582], [2.412, 3.65, 16.8], [1.305, 0.167, 20.58], [9.083, 7.163, 20.778], [6.383, 7.22, 18.45], [5.646, -0.181, 14.208], [-0.333, 3.687, 17.036], [6.42, 0.119, 18.421], [3.118, 5.525, 14.192], [3.833, 7.166, 20.778], [9.414, 8.912, 22.592], [0.969, 0.154, 18.54], [2.475, 5.355, 18.881], [3.807, 5.466, 17.336], [5.223, 1.846, 18.653], [5.209, 5.442, 18.747], [6.369, 2.729, 13.632], [10.222, 6.802, 14.318], [2.679, 3.438, 14.56], [8.974, 2.226, 15.122], [4.846, 3.697, 16.96], [-0.07, 8.807, 18.406], [1.148, -0.07, 15.071], [7.47, 0.889, 13.941], [-0.301, 0.318, 16.918]]}, "notes_on_the_results": {"known_limit": "Where our DFT code holds a lanthanide's 4f shell in the core, it uses pslibrary's PAW files with an added f projector. That projector was set by agreement with VASP, so a repeat in VASP isn't wholly independent. "}, "run_times": ["melt and quench of 2 cells with the learned potential PET-MAD, 64 runs (154 atoms): 1,922 to 4,210 s each on 4 vCPUs (AMD EPYC, Intel Xeon).", "r²SCAN relaxation in VASP, 128 runs (154 atoms): 624 to 10,352 s each on 16 vCPUs (AMD EPYC, Intel Xeon).", "HSE06 single point in VASP, 4 runs (154 atoms): 999 to 1,909 s each on 16 vCPUs (AMD EPYC, Intel Xeon)."]}